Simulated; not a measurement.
{"formula": "YGaS3", "space_group": "Ama2", "property": "point defect", "of": {"defect": "S on Ga's site"}, "method": {"name": "r²SCAN+rVV10 supercell at one k-point, searched from several starting structures in PBEsol, corrected for its size, and set against HSE06's band edges", "program": "VASP 6.6.1, with our DFT code for the band edges and the permittivity, and pydefect 0.10.1 for the correction"}, "notes": ["Charges from +3 to −3 were calculated, in a supercell of 50 atoms whose images lie 10.0 Å apart. There, at one mean-value k-point, away from Γ, VASP relaxed 28 defect structures with PBEsol, and then, with r²SCAN+rVV10, the best at each charge that the defect held. A relaxation stops, often at its first step in the second functional, once it is predicted to gain under 4 meV more in the first or 8 meV in the second, and that gain is counted. One that runs out of steps may have up to 50 meV left. The size correction (after Kumagai and Oba) uses a static permittivity of 5.8 to 11.4 by axis.", "The remaining notes are on the crystal's structure and ground state.", "The gap in r²SCAN+rVV10 is typically 20 to 30% too narrow, by our tests."], "caution": "Some of these results are doubtful; see the notes after them.", "structure": {"cell": {"a": 3.861, "b": 20.722, "c": 6.328}, "sites": [["Y", "4b", 0.25, 0.1698, 0], ["Ga", "4b", 0.25, 0.3834, 0.0646], ["S", "4b", 0.25, 0.0713, 0.7063], ["S", "4b", 0.25, 0.2822, 0.2301], ["S", "4b", 0.25, 0.39, 0.7133]], "relaxed_in": "r²SCAN+rVV10", "starting_structure": "a calculated one from the Alexandria database"}, "values": {"host_band_gap_eV": 2.85, "stable_charges": [3, 1, 0, -1, -2], "further_charges_may_be_stable": true, "transition_levels": [{"charges": "+3/+1", "above_valence_band_eV": 0.63, "below_conduction_band_eV": 2.21}, {"charges": "+1/0", "above_valence_band_eV": 0.74, "below_conduction_band_eV": 2.1}, {"charges": "0/-1", "above_valence_band_eV": 1.08, "below_conduction_band_eV": 1.76}, {"charges": "-1/-2", "above_valence_band_eV": 2.3, "below_conduction_band_eV": 0.55}], "formation_energy_with_fermi_level_at_valence_band_top_eV": {"+3": -0.36, "+2": 0.35, "+1": 0.9, "0": 1.65, "-1": 2.73, "-2": 5.03, "-3": 7.93}, "formation_energy_with_fermi_level_in_mid_gap_eV": 1.31, "growth_for_these_energies": {"favours_the_defect": "most", "chemical_potentials_from_elements_at_0_K_eV": {"S": -0.02, "Ga": -2.01}, "in_equilibrium_with": ["the phases into which the crystal would decompose, in its place", "solid Ga₂S₃ from the Materials Project", "solid Y₃GaS₆ from the Materials Project", "solid YS₂ (structure by analogy)"]}, "opposite_growth": {"chemical_potentials_from_elements_at_0_K_eV": {"S": -0.98, "Ga": -0.57}, "in_equilibrium_with": ["the phases into which the crystal would decompose, in its place", "solid Ga₂S₃ from the Materials Project", "solid GaS from the Materials Project"], "adds_to_formation_energy_eV": 2.4}, "unpaired_electrons": {"+3": 0, "+1": 0, "0": 1, "-1": 0, "-2": 1}, "capture_of_a_carrier": {"charge_before": 0, "captures": "electron", "zero_phonon_line_eV": 1.76, "relaxation_energy_eV": 0.64, "mean_phonon_energy_meV": 28, "huang_rhys_factor": 22.4, "classical_barrier_to_nonradiative_capture_eV": 0.5, "emission_peak_if_radiative_eV": 1.13, "emission_width_at_300_K_eV": 0.45}}, "ground_state": {"method": "r²SCAN+rVV10", "program": "our DFT code", "energy_above_hull_meV_per_atom": 63, "magnetic_order": "none"}, "notes_on_the_results": {"notes": ["Aligned by the mean electrostatic potential, HSE06's valence-band top lies 0.38 eV below r²SCAN+rVV10's, and its conduction-band bottom 0.24 eV above r²SCAN+rVV10's, whose gap is 2.22 eV with the supercell's settings. Unless it is said below, a deep level stays put while those edges move, so its depth changes by that edge's shift.", "The level (+3/+1) takes more than one electron at once, but there the charge +2 lies 0.08 eV higher, so near that a negative U isn't shown.", "At a charge of +3, it has 3 S at 2.04 to 2.13 Å, where Ga had 4 S at 2.23 to 2.34 Å (of which 1 S is now 3.84 Å away), and lies 0.4 Å off the site, and 2 S atoms have moved 1.4 Å off their sites, and two S have formed a bond of 2.07 Å. At a charge of +1, it has 3 S at 2.05 to 2.17 Å, where Ga had 4 S at 2.23 to 2.34 Å (of which 1 S is now 3.02 Å away), and lies 0.5 Å off the site. At a charge of 0, with one unpaired electron and 76% of the atoms' spin on two S, it has 2 S at 2.07 to 2.10 Å, where Ga had 4 S at 2.23 to 2.34 Å (of which 2 S are now 3.04 to 3.11 Å away), and lies 0.9 Å off the site. At a charge of −1, it has 2 S at 2.09 Å, where Ga had 4 S at 2.23 to 2.34 Å (of which 2 S are now 3.15 to 3.48 Å away), and lies 1.2 Å off the site. At a charge of −2, with one unpaired electron and 74% of the atoms' spin on two S, it has 1 S at 2.05 Å, where Ga had 4 S at 2.23 to 2.34 Å (of which 3 S are now 2.93 to 3.51 Å away), and lies 1.4 Å off the site, and one S atom has moved 0.9 Å away from the defect's site.", "At a charge of −3 it or the atoms near it can rearrange, but the best such structure that was found misses being stable by 0.06 eV where it comes nearest: it has 1 S at 2.05 Å, where Ga had 4 S at 2.23 to 2.34 Å (of which 3 S are now 3.17 to 3.23 Å away), and lies 1.0 Å off the site, and 2 S atoms have moved 0.7 to 0.8 Å away from the defect's site.", "These energies put the crystal 63 meV per atom above its competing phases of other formulas, so it is taken as level with them, which narrows the chemical potentials' range or fixes them.", "At a charge of 0 the defect can capture an electron from the conduction-band bottom, which frees 1.76 eV. The atoms then move, by 3.4 amu^½ Å in mass-weighted distance, and give 0.64 eV to phonons, so the emission peaks at 1.13 eV. Of that relaxation, 0.17 eV is the correction for the cell's size, mostly for the ions' polarisation beyond it. The motion and its forces are only those within the cell. By the forces that set off that motion, the phonons' mean energy is 28 meV, and so the Huang–Rhys factor is 22. That makes the band 0.32 eV wide at half its height in the cold, and 0.45 eV at 300 K. The two states' parabolas cross 0.50 eV up, which is the classical barrier to capture without light. Any error in HSE06's gap passes into these energies. Stiff modes rule the phonons' mean energy, so the Huang–Rhys factor is a lower bound. In our tests in GaN, this method's emission peaks were 0.15 to 0.9 eV too low.", "With the Fermi level less than 0.12 eV above the valence-band top, or less than 0.33 eV below the conduction-band bottom, its energy is below zero, so it would form until it had pushed the Fermi level back. No growth is in equilibrium with so unstable a crystal. Its own atoms' chemical potentials are on average 0.06 eV higher than those that are used, and one element's may be many times that, which would shift the formation energies, but not the levels.", "Only the nearest neighbours are listed, so longer bonds may be left out. HSE06 often makes so wide a gap too narrow, by a few tenths of an eV or, in the widest, by over 2 eV, so levels may lie further from one edge or both than is given, and one just inside the true gap may be missed. The edges' error also passes into the formation energies of charged states, and of those with a shallow or localised carrier."], "on_the_method": {"known_error": "This sort of defect wasn't checked systematically, but donors' levels deeper than 0.1 eV were 0.4 eV from measured ones on average, and anion vacancies' 0.6 eV; formation energies were 0.5 eV off for Schottky and Frenkel pairs, nearly all in halides, and a like calculation of neutral oxygen vacancies was 0.8 eV off."}}, "run_times": {"this_property": ["Our DFT code, r²SCAN single point, 2 runs (10 atoms): 8 s (36 k-points) and 15 s (144 k-points) on 4 vCPUs (AMD EPYC).", "Our DFT code, r²SCAN single point with band energies, 2 runs (10 atoms, 36 k-points): 12 s (bands at 9 k-points) and 25 s (bands at 61 k-points) on 4 vCPUs (AMD EPYC).", "Our DFT code, HSE06 single point with band energies (10 atoms, 36 k-points, bands at 1 k-point): 29 s on 16 vCPUs (AMD EPYC).", "Our DFT code, r²SCAN single point with band energies (10 atoms, 72 k-points, bands at 4 k-points): 17 s on 4 vCPUs (Intel Xeon).", "Our DFT code, r²SCAN DFPT Γ-point phonons, permittivity and Born charges with their ground state (10 atoms, 60 k-points, further k-points of its own for the field's response): 22 s on 16 vCPUs (AMD EPYC).", "pydefect, finite-size charge corrections, 33 runs: 1 to 3 s each on 4 vCPUs (AMD EPYC), summing to 68 s.", "Its runs, timed or not, include those on the perfect crystal, and any on an element, but not those behind its hull of competing phases."]}}